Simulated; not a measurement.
{"formula": "KLi2AsSe4", "space_group": "I-42m", "property": "point defect", "of": {"defect": "Mo on As's site"}, "method": {"name": "r²SCAN+rVV10 supercell at one k-point, searched from several starting structures in PBEsol, corrected for its size, and set against HSE06's band edges", "program": "VASP 6.6.1, with our DFT code for the band edges and the permittivity, and pydefect 0.10.1 for the correction"}, "notes": ["Charges from +1 to −1 were calculated, in a supercell of 48 atoms whose images lie 10.9 Å apart. There, at one mean-value k-point, away from Γ, VASP relaxed ten defect structures with PBEsol, and then, with r²SCAN+rVV10, the best at each charge that the defect held. A relaxation stops, often at its first step in the second functional, once it is predicted to gain under 4 meV more in the first or 8 meV in the second, and that gain is counted. One that runs out of steps may have up to 50 meV left. The size correction (after Kumagai and Oba) uses a static permittivity of 7.4 to 8.5 by axis.", "Where Mo has a partly filled d or f shell, its levels are less sure, since r²SCAN misplaces such a shell.", "Only the nearest neighbours are listed, so longer bonds may be left out.", "The remaining notes are on the crystal's structure and ground state.", "The gap in r²SCAN+rVV10 is typically 20 to 30% too narrow, by our tests."], "values": {"host_band_gap_eV": 1.79, "stable_charges": [1, 0], "further_charges_may_be_stable": true, "transition_levels": [{"charges": "+1/0", "above_valence_band_eV": 1.03, "below_conduction_band_eV": 0.76, "kind": "electron localised at the defect"}], "formation_energy_with_fermi_level_at_valence_band_top_eV": {"+1": 0.24, "0": 1.27, "-1": 3.27}, "formation_energy_with_fermi_level_in_mid_gap_eV": 1.14, "growth_for_these_energies": {"favours_the_defect": "most", "chemical_potentials_from_elements_at_0_K_eV": {"Mo": -2.21, "As": -0.52}, "in_equilibrium_with": ["solid Li₂Se from the Materials Project", "solid K₃AsSe₄ from the Materials Project", "solid K₂Se₅ from Alexandria", "solid MoSe₂ from the Materials Project"]}, "unpaired_electrons": {"+1": 0, "0": 1}, "capture_of_a_carrier": {"charge_before": 0, "captures": "hole", "zero_phonon_line_eV": 1.03, "relaxation_energy_eV": 0.27, "mean_phonon_energy_meV": 34, "huang_rhys_factor": 7.8, "classical_barrier_to_nonradiative_capture_eV": 0.54, "emission_peak_if_radiative_eV": 0.76, "emission_width_at_300_K_eV": 0.3}}, "structure": {"cell": {"a": 6.912, "c": 8.443}, "sites": [["K", "2a", 0, 0, 0], ["Li", "4d", 0, 0.5, 0.25], ["As", "2b", 0, 0, 0.5], ["Se", "8i", 0.1954, 0.1954, 0.343]], "relaxed_in": "r²SCAN+rVV10", "starting_structure": "a calculated one from the Alexandria database"}, "ground_state": {"method": "r²SCAN+rVV10", "program": "our DFT code", "energy_above_hull_meV_per_atom": 0, "magnetic_order": "none"}, "notes_on_the_results": {"notes": ["Aligned by the mean electrostatic potential, HSE06's valence-band top lies 0.33 eV below r²SCAN+rVV10's, and its conduction-band bottom 0.31 eV above r²SCAN+rVV10's, whose gap is 1.16 eV with the supercell's settings. Unless it is said below, a deep level stays put while those edges move, so its depth changes by that edge's shift.", "At the level (+1/0) the electron is localised on a single Mo (one with 4 Se neighbours). Its energy is taken from the orbital that it fills, in the distorted cell with that orbital empty, since r²SCAN would spread it out, and moves with the conduction-band bottom from r²SCAN to HSE06. It isn't known whether the defect can turn negative, since no starting structure put a second electron into the first one's distortion.", "At a charge of +1, it has 4 Se at 2.32 Å, where As had 4 Se at 2.32 Å. At a charge of 0 the defect has the localised electron. 69% of its orbital is on one Mo. The Mo's 4 bonds to Se, of 2.32 Å, lengthen by 0.03 Å. Farther out, five Li at 4.20 Å move most, by 0.10 to 0.12 Å.", "At a charge of 0 the defect can capture a hole from the valence-band top, which frees 1.03 eV. The atoms then move, by 1.7 amu^½ Å in mass-weighted distance, and give 0.27 eV to phonons, so the emission peaks at 0.76 eV. Of that relaxation, 0.13 eV is the correction for the cell's size, mostly for the ions' polarisation beyond it. The motion and its forces are only those within the cell. By the forces that set off that motion, the phonons' mean energy is 34 meV, and so the Huang–Rhys factor is 7.8. That makes the band 0.22 eV wide at half its height in the cold, and 0.30 eV at 300 K. The two states' parabolas cross 0.54 eV up, which is the classical barrier to capture without light. Any error in HSE06's gap passes into these energies. Stiff modes rule the phonons' mean energy, so the Huang–Rhys factor is a lower bound. This isn't the light of a transition within Mo's own d or f shells, which wasn't calculated. In our tests in GaN, this method's emission peaks were 0.15 to 0.9 eV too low."], "on_the_method": {"known_error": "Twenty donors' levels were 0.15 eV from measured ones on average, but the seven deeper than 0.1 eV were 0.4 off and the worst 1.4; formation energies were 0.5 eV off for Schottky and Frenkel pairs, nearly all in halides, and a like calculation of neutral oxygen vacancies was 0.8 eV off."}}, "run_times": {"this_property": ["Our DFT code, r²SCAN single point, 2 runs (8 atoms): 10 s (75 k-points) and 16 s (192 k-points) on 4 vCPUs (Intel Xeon).", "Our DFT code, r²SCAN single point with band energies, 3 runs (8 atoms): from 10 s (75 k-points, bands at 10 k-points) to 20 s (75 k-points, bands at 59 k-points) on 4 vCPUs (Intel Xeon), summing to 47 s.", "Our DFT code, HSE06 single point with band energies (8 atoms, 5×5×5 k-mesh, bands at 1 k-point): 72 s on 16 vCPUs (Intel Xeon).", "Our DFT code, r²SCAN DFPT Γ-point phonons, permittivity and Born charges with their ground state (8 atoms, 5×5×5 k-mesh, further k-points of its own for the field's response): 17 s on 16 vCPUs (AMD EPYC).", "pydefect, finite-size charge corrections, 17 runs: 2 to 3 s each on 4 vCPUs, summing to 38 s.", "Its runs, timed or not, include those on the perfect crystal, and any on an element, but not those behind its hull of competing phases."]}}